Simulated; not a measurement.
{"title": "First ligand exchange, on hydroxylated monoclinic HfO₂(-111), with 2.3 terminal OH and 2.3 bridging OH per nm²: AlHMe₂ monomer binds at O–H and loses H as H₂", "sort": "first ligand exchange", "process": "Steps of this sort occur in a precursor's half-cycle of atomic layer deposition. These molecules and this surface are one of many combinations that were calculated for comparison, and need not be a working process.", "equation": "O–H* + AlHMe₂ → O–AlMe₂* + H₂", "notation": "A star marks what is bound to the surface. Me is methyl. AlHMe₂ arrives as a monomer. Such compounds can form dimers or chains, and the energies leave out what it takes to part those.", "surface": "hydroxylated monoclinic HfO₂(-111), with 2.3 terminal OH and 2.3 bridging OH per nm²", "molecules": ["AlHMe₂, hydridodimethylaluminium (DMAH)", "H₂, hydrogen"], "series": [{"series": "on several surfaces: AlHMe₂ monomer binds at X–H and loses H as H₂", "what_changes": "the surface", "here": "hydroxylated monoclinic HfO₂(-111), with 2.3 terminal OH and 2.3 bridging OH per nm²"}, {"series": "on hydroxylated monoclinic HfO₂(-111), with 2.3 terminal OH and 2.3 bridging OH per nm²: a precursor of Al binds at O–H and loses H as H₂", "what_changes": "the rest of the precursor", "here": "AlHMe₂ monomer"}], "method": {"slab": "The slab was cut from the bulk crystal, with 3 trilayers, of which the lowest is held. Water was split on it, at places that were sought with the learned potential PET-MAD and ranked in r²SCAN+rVV10. Its back has the same ending, which is held too. The cell has r²SCAN+rVV10's own lattice constants. A terminal OH can lean over to bridge two Hf at almost no change of energy, so an adsorbate can move it. On the like face of ZrO₂ every OH is bridging. For this record DFT relaxed all but the 45 held atoms of the slab's 126 (Hf₃₆H₁₂O₇₈), in a periodic cell of 11.87 by 12.09 Å at 114° (1.31 nm²) that is 27.5 Å high. Any DFT that went into making the slab beforehand, as for its lattice constants, was done in our DFT code, another plane-wave PAW code.", "dft": "Plane-wave PAW DFT in VASP 6.6.1, with a cutoff of 500 eV, the Γ point alone, Gaussian smearing of 0.01 eV and a dipole correction. Each gas is one molecule in a box, at the same cutoff. The PAW datasets are VASP's Al, C_GW_new, H_GW, Hf_sv_GW and O_GW_new, whose projectors are applied in real space on slabs. Structures were converged on r²SCAN+rVV10's own forces, to 0.03 eV/Å unless a doubt says otherwise, by our optimiser, in which a learned potential only chooses the next point. Each energy is then a single point from a fresh start, with its total moment held at a whole number. Where a closed shell on a slab had orbitals that polarise easily, or a narrow gap, a start with opposed moments was tried too, and a triplet if that won, if the gap was narrow or, in r²SCAN+rVV10, if one atom had filled and empty levels close together. A molecule with a small gap was tried at other total moments. Other methods began from r²SCAN+rVV10's moments, and on a slab kept an open shell's total. The lowest state is given, and that search can miss a lower one. The values in HSE06-D3(BJ), rev-vdW-DF2 and RPBE are such single points on r²SCAN+rVV10's structures, and not those methods' own minima or saddles. RPBE has no dispersion term, so can put a state that dispersion binds, as it does a large adsorbed molecule, far too high. Short launches in RPBE start each run, seed its spins, and print the charges of r²SCAN+rVV10's orbitals, which they then hold still. Their energies and forces, of which VASP can warn, aren't used.", "search": "Paths were searched with the potential PET-MAD (PET-MAD-S 1.6, learned from r²SCAN without spin), with D3(BJ) added. From 13 choices of reacting atoms it relaxed 224 poses with the bonds half made, tried to climb from 32 of them to saddles, and drove the bonds from 20 other starts, and found 31 paths, repeats included. The choices were of these sorts: at an OH bonded to one Hf, with that group's own hydrogen; at an OH bonded to two Hf, with that group's own hydrogen; at an OH bonded to two Hf, with the proton of a neighbour, an OH bonded to one Hf; at an OH bonded to one Hf, with the proton of a neighbour, an OH bonded to two Hf; at an O atom bonded to three Hf, with the proton of a neighbour, an OH bonded to two Hf; at an O atom bonded to three Hf, with the proton of a neighbour, an OH bonded to one Hf; at an OH bonded to one Hf, with that group's own hydrogen, from a start that also touches an O atom bonded to three Hf; at an OH bonded to two Hf, with that group's own hydrogen, from a start that also touches an OH bonded to one Hf; and 2 more. A second learned potential made 188 further searches for saddles and relaxed 200 poses of the adsorbed gas. The path that is given began as the second potential's proposal. 7 of the lowest paths were then tried in DFT. The record gives one that runs downhill from the gas if there is one, and otherwise the lowest, preferring those without side reactions. Each saddle has a negative curvature in DFT, and was followed down on both sides. A lower path, or another reaction altogether, may exist. Any barrier between the gas and the path's start wasn't searched for in DFT.", "zero_point_terms": "They are harmonic, from the vibrations of 17 atoms at and around the reacting bonds, with all the others held. Each is for r²SCAN+rVV10's own states, and needn't suit a method whose value is between others. DFT's are from central differences of 0.03 Å, which soften the turning of an X–H, so that a free H₂'s or HF's reads up to about 200i cm⁻¹. "}, "known_errors": ["This sort of step missed our check against measurements. Against 4 measured apparent activation energies, of silanes with silica's OH and of water with Al–CH₃, with zero-point terms added, r²SCAN+rVV10 was off by 0.27 eV on average (31% of their mean size), and too low in 2. On the same structures the error was 0.26 eV (30%) in HSE06-D3(BJ), 0.28 eV (33%) in rev-vdW-DF2, 0.48 eV (56%) in RPBE. Of 5 differences over 0.3 eV between those cases, r²SCAN+rVV10 had the right sign in 3, and was off by 0.45 eV (55%) on average. One reference was measured in supercritical CO₂, and one is our slope through two measured rates. No barrier of a metal precursor, or on a nitride, was checked. As a rough test of energies, one molecule's ligand exchanges in r²SCAN+rVV10 released this share of a whole cycle's measured heat, which includes the film's condensation: 72% for Al₂O₃. These checks, and any counts of repeated searches, are from calculations in our DFT code, another code. On our DFT code's structures for 81 cases, VASP's barriers and energies differed from that code's by a mean 0.016 eV in r²SCAN+rVV10 (1.4% of their mean size), by 0.009 eV or less in HSE06-D3(BJ) and RPBE (under 1%), and by 0.031 eV in rev-vdW-DF2 (3%). In the 38 quickest of 64 cases that were repeated whole, r²SCAN+rVV10's values differed by a median 0.013 eV (1%). But three of those searches ended with another path or site, and had values up to fourfold, or 1.5 eV, apart.", "In 97 random steps of this kind, searched with one potential, a second search with twice the tries found a path more than 0.1 eV lower, or one with no barrier, in 16, where barriers averaged 0.9 eV. Three slower ones hadn't ended, and neither search can find a mechanism that wasn't among its routes.", "In our DFT code, a finer k-mesh moved barriers and reaction energies by under 0.01 eV on average (under 1%), and by 0.17 eV at most.", "Energies are electronic ones, extrapolated to no smearing, with no zero-point, thermal or entropy terms and no spin–orbit coupling. They hold for this slab and coverage, and the slab's size wasn't varied for this case."], "reacting_bonds": {"site_and_mechanism": "at an OH bonded to two Hf, with that group's own hydrogen, from a start that also touches an OH bonded to one Hf", "bonds_to_form": ["H119–H128", "Al127–O116"], "bonds_to_break": ["O116–H119", "Al127–H128"], "pairs_that_the_search_drew_together": ["Al127–O122"]}, "outcome": "Two saddles were found on the path.", "values": [{"quantity": "barrier", "definition": "The energy of saddle 2 less that of the adsorbed complex. It's the path's largest rise from a minimum to a later saddle. The path itself starts 0.20 eV above the latter, and no barrier between those two was calculated.", "eV": {"r²SCAN+rVV10": 0.89, "HSE06-D3(BJ)": 0.97, "rev-vdW-DF2": 0.77, "RPBE": 0.62}, "agreement": "The slab's 3 methods with dispersion span 0.20 eV, or 22% of r²SCAN+rVV10's value.", "zero_point_term_to_add_eV": {"r²SCAN+rVV10": -0.12}}, {"quantity": "saddle's energy from the gas", "definition": "The energy of saddle 2 less that of the reactants apart. It's negative where the saddle lies below the gas's level.", "eV": {"r²SCAN+rVV10": -1.88, "HSE06-D3(BJ)": -1.85, "rev-vdW-DF2": -1.54, "RPBE": -0.51}, "agreement": "The slab's 3 methods with dispersion agree on the sign, and span 0.34 eV, or 18% of r²SCAN+rVV10's value. RPBE, without dispersion, has the same sign as r²SCAN+rVV10.", "zero_point_term_to_add_eV": {"r²SCAN+rVV10": 0.01}}, {"quantity": "reverse barrier", "definition": "The energy of saddle 2 less that of the path's end. It's the largest such rise on the way back from the path's end.", "eV": {"r²SCAN+rVV10": 1.37, "HSE06-D3(BJ)": 1.35, "rev-vdW-DF2": 1.41, "RPBE": 1.54}, "agreement": "The slab's 3 methods with dispersion span 0.06 eV, or 4% of r²SCAN+rVV10's value.", "zero_point_term_to_add_eV": {"r²SCAN+rVV10": 0.06}}, {"quantity": "adsorption energy", "definition": "The energy of the adsorbed complex less that of the reactants apart. It's negative where the gas binds, before it reacts. Only places near the reacting sites were searched.", "eV": {"r²SCAN+rVV10": -2.78, "HSE06-D3(BJ)": -2.82, "rev-vdW-DF2": -2.31, "RPBE": -1.13}, "agreement": "The slab's 3 methods with dispersion agree on the sign, and span 0.51 eV, or 18% of r²SCAN+rVV10's value. RPBE, without dispersion, has the same sign as r²SCAN+rVV10.", "zero_point_term_to_add_eV": {"r²SCAN+rVV10": 0.12}}, {"quantity": "reaction energy", "definition": "The energy of the products apart less that of the reactants apart. It's negative where the step releases energy. The surface after was relaxed from this path's end, and may not be in its lowest form.", "eV": {"r²SCAN+rVV10": -3.18, "HSE06-D3(BJ)": -3.1, "rev-vdW-DF2": -2.88, "RPBE": -2.11}, "agreement": "The slab's 3 methods with dispersion agree on the sign, and span 0.30 eV, or 9% of r²SCAN+rVV10's value. RPBE, without dispersion, has the same sign as r²SCAN+rVV10.", "zero_point_term_to_add_eV": {"r²SCAN+rVV10": -0.1}}, {"quantity": "reaction energy before anything leaves", "definition": "The energy of the path's end less that of the reactants apart.", "eV": {"r²SCAN+rVV10": -3.25, "HSE06-D3(BJ)": -3.2, "rev-vdW-DF2": -2.95, "RPBE": -2.05}, "agreement": "The slab's 3 methods with dispersion agree on the sign, and span 0.30 eV, or 9% of r²SCAN+rVV10's value. RPBE, without dispersion, has the same sign as r²SCAN+rVV10.", "zero_point_term_to_add_eV": {"r²SCAN+rVV10": -0.05}}, {"quantity": "desorption energy of what leaves", "definition": "The energy of the products apart less that of the path's end. It includes the surface's relaxation afterwards, and no barrier to it was searched for.", "eV": {"r²SCAN+rVV10": 0.07, "HSE06-D3(BJ)": 0.1, "rev-vdW-DF2": 0.07, "RPBE": -0.06}, "agreement": "The slab's 3 methods with dispersion agree on the sign, and span 0.03 eV. RPBE, without dispersion, has the opposite sign to r²SCAN+rVV10.", "zero_point_term_to_add_eV": {"r²SCAN+rVV10": -0.05}}], "rate_constants": {"about": "log₁₀ of rates in s⁻¹ over one saddle at one site, by harmonic transition-state theory. Each takes its method's energies, and r²SCAN+rVV10's quantum vibrations of the atoms that the zero-point terms cover, with those under 50 cm⁻¹ raised to that. The spread is that of the methods with dispersion. It isn't the whole error, since tunnelling, other paths, anharmonic motion and the other atoms' entropy are left out. None is given where a barrier is too low for the theory, or from a molecule that the method binds by under 3kT. They haven't been checked against measurements, and aren't rates of growth or etching.", "tables": [{"of": "From the adsorbed complex over saddle 2. The molecule can desorb instead, so this doesn't rank gases by how readily they react.", "rates": [{"celsius": 100, "log10_per_second": {"r²SCAN+rVV10": 2.7, "HSE06-D3(BJ)": 1.7, "rev-vdW-DF2": 4.3, "RPBE": 6.4}, "spread_in_decades": 2.6}, {"celsius": 200, "log10_per_second": {"r²SCAN+rVV10": 5.0, "HSE06-D3(BJ)": 4.3, "rev-vdW-DF2": 6.3, "RPBE": 8.0}, "spread_in_decades": 2.0}, {"celsius": 300, "log10_per_second": {"r²SCAN+rVV10": 6.5, "HSE06-D3(BJ)": 5.9, "rev-vdW-DF2": 7.6, "RPBE": 9.0}, "spread_in_decades": 1.7}, {"celsius": 400, "log10_per_second": {"r²SCAN+rVV10": 7.6, "HSE06-D3(BJ)": 7.1, "rev-vdW-DF2": 8.5, "RPBE": 9.7}, "spread_in_decades": 1.4}]}]}, "notes": ["A separate search over sites and conformers found no product of this equation alone that lies more than 0.05 eV below this path's.", "HSE06-D3(BJ)'s exact exchange is on VASP's coarser grid (PRECFOCK = Fast). "], "states": {"about": "All of these are r²SCAN+rVV10's, unless a key names another method. An atom's number is its place in the cell, and a bonded neighbour is any atom within about 1.3 times the sum of the covalent radii, which at a saddle can be a mere contact. Energies count from the surface before the step, with any arriving gas far away. An imaginary wavenumber is from DFT's curvature along a direction that the optimiser's model gave, so its size is roughly a lower limit. Stiff vibrations are the harmonic ones above 1300 cm⁻¹, of the atoms around the reacting bonds alone. A slab's gap and edges are those of the whole thin slab at its k-points, surface states and underside included, so they aren't the material's own. Where a molecule has no bound empty level, its LUMO is a state of its box. The dipole is the whole cell's, and is positive where its positive end is on top. Bader's charges are from VASP's smooth valence density, in basins that critic2 found, and in tests lay up to 0.23 e from those of our DFT code (about 6% of Si's, and 10% of H's). ", "in_order": [{"state": "the surface before the step", "is": "a minimum", "lengths_Å": {"O116–H119": 1.0}, "stiff_vibrations_per_cm": [3116, 3812], "bonded_neighbours_Å": {"O116": "H119 1.00, Hf107 2.12, Hf91 2.16", "H119": "O116 1.00", "O122": "H125 0.96, Hf98 2.04"}, "bader_charges_e": {"O116": -1.35, "H119": 0.68, "O122": -1.28}, "gap_eV": {"r²SCAN+rVV10": 4.84, "HSE06-D3(BJ)": 5.93}, "band_edges_from_the_vacuum_eV": {"r²SCAN+rVV10": {"highest_filled": -7.02, "lowest_empty": -2.18}, "HSE06-D3(BJ)": {"highest_filled": -7.75, "lowest_empty": -1.82}}, "dipole_e_Å": 0.01}, {"state": "the arriving gas", "is": "a molecule of AlC₂H₇", "lengths_Å": {"Al127–H128": 1.59}, "bonded_neighbours_Å": {"Al127": "H128 1.59, C129 1.95, C133 1.95", "H128": "Al127 1.59"}, "bader_charges_e": {"Al127": 2.22, "H128": -0.73}, "homo_lumo_gap_eV": {"r²SCAN+rVV10": 5.48, "HSE06-D3(BJ)": 6.14}}, {"state": "the adsorbed complex", "is": "a minimum off the path, the lowest that was found with the gas whole, which may lie at another site", "energy_eV": -2.78, "lengths_Å": {"Al127–H128": 1.8, "Al127–O121": 1.88, "Al127–O109": 1.92}, "bonded_neighbours_Å": {"O121": "H124 0.96, Al127 1.88, Hf97 2.16", "Al127": "H128 1.80, O121 1.88, O109 1.92, C129 1.98, C133 2.07", "H128": "Al127 1.80, Hf107 1.95"}, "bader_charges_e": {"O109": -1.45, "O121": -1.41, "Al127": 2.38, "H128": -0.65, "sum over the atoms from the gas": 0.26}, "gap_eV": {"r²SCAN+rVV10": 3.52, "HSE06-D3(BJ)": 4.43}, "dipole_e_Å": -0.14}, {"state": "the path's start", "is": "a minimum", "energy_eV": -2.58, "lengths_Å": {"H119–H128": 2.41, "Al127–O116": 2.74, "O116–H119": 0.96, "Al127–H128": 1.81, "Al127–O122": 1.88}, "other_bonds_since_the_reactants": "O96–Al127, Hf102–C129 and Hf107–H128 formed"}, {"state": "saddle 1", "is": "a saddle", "energy_eV": -2.0, "lengths_Å": {"H119–H128": 2.34, "Al127–O116": 1.99, "O116–H119": 0.97, "Al127–H128": 2.53, "Al127–O122": 1.83}, "angles_deg": {"O116–H119–H128": 83, "Al127–H128–H119": 58, "H119–O116–Al127": 102, "H128–Al127–O116": 63}, "bonded_neighbours_Å": {"O116": "H119 0.97, Al127 1.99, Hf91 2.26, Hf107 2.32", "H119": "O116 0.97", "O122": "H125 0.96, Al127 1.83, Hf98 2.13", "Al127": "O122 1.83, O116 1.99, C133 1.96, C129 1.97", "H128": "Hf107 1.88"}, "bader_charges_e": {"O116": -1.43, "H119": 0.66, "O122": -1.42, "Al127": 2.35, "H128": -0.55}, "gap_eV": {"r²SCAN+rVV10": 3.47, "HSE06-D3(BJ)": 4.37}, "dipole_e_Å": -0.25, "other_bonds_since_the_reactants": "Hf107–H128 formed"}, {"state": "intermediate 1", "is": "a minimum", "energy_eV": -2.09, "lengths_Å": {"H119–H128": 2.62, "Al127–O116": 1.92, "O116–H119": 0.97, "Al127–H128": 3.36, "Al127–O122": 1.82}, "other_bonds_since_the_reactants": "Hf107–H128 formed"}, {"state": "saddle 2", "is": "a saddle", "energy_eV": -1.88, "lengths_Å": {"H119–H128": 1.08, "Al127–O116": 1.85, "O116–H119": 1.18, "Al127–H128": 3.04, "Al127–O122": 1.85}, "angles_deg": {"O116–H119–H128": 160, "Al127–H128–H119": 37, "H119–O116–Al127": 95, "H128–Al127–O116": 46}, "imaginary_wavenumber_per_cm": 712, "bonded_neighbours_Å": {"O116": "H119 1.18, Al127 1.85, Hf91 2.15, Hf107 2.54", "H119": "O116 1.18, Hf107 2.11", "O122": "H125 0.97, Al127 1.85, Hf98 2.15", "Al127": "O116 1.85, O122 1.85, C129 1.96, C133 1.99", "H128": "Hf107 1.94"}, "bader_charges_e": {"O116": -1.41, "H119": 0.44, "O122": -1.42, "Al127": 2.37, "H128": -0.44}, "gap_eV": {"r²SCAN+rVV10": 3.88, "HSE06-D3(BJ)": 4.85}, "dipole_e_Å": -0.24, "other_bonds_since_the_reactants": "Hf107–H128 formed"}, {"state": "the path's end", "is": "a minimum", "energy_eV": -3.25, "lengths_Å": {"H119–H128": 0.75, "Al127–O116": 1.77, "O116–H119": 5.75, "Al127–H128": 5.51, "Al127–O122": 1.84}, "bonded_neighbours_Å": {"O116": "Al127 1.77, Hf91 2.04, Hf107 2.12", "H119": "H128 0.75", "O122": "H125 0.97, Al127 1.84, Hf98 2.17", "Al127": "O116 1.77, O122 1.84, C133 1.95, C129 2.01", "H128": "H119 0.75"}, "bader_charges_e": {"O116": -1.44, "H119": 0.01, "O122": -1.44, "Al127": 2.38, "H128": -0.01}, "gap_eV": {"r²SCAN+rVV10": 4.34, "HSE06-D3(BJ)": 5.33}, "dipole_e_Å": -0.02, "other_bonds_since_the_reactants": "Hf107–C129 formed"}, {"state": "the surface after the step", "is": "a minimum", "lengths_Å": {"Al127–O116": 1.77, "Al127–O122": 1.84}, "bonded_neighbours_Å": {"O116": "Al127 1.77, Hf91 2.04, Hf107 2.12", "O122": "H125 0.97, Al127 1.84, Hf98 2.17", "Al127": "O116 1.77, O122 1.84, C133 1.95, C129 2.01"}, "bader_charges_e": {"O116": -1.44, "O122": -1.43, "Al127": 2.38}, "gap_eV": {"r²SCAN+rVV10": 4.35, "HSE06-D3(BJ)": 5.33}, "band_edges_from_the_vacuum_eV": {"r²SCAN+rVV10": {"highest_filled": -6.56, "lowest_empty": -2.21}, "HSE06-D3(BJ)": {"highest_filled": -7.17, "lowest_empty": -1.83}}, "dipole_e_Å": -0.01, "other_bonds_since_the_reactants": "Hf107–C129 formed"}, {"state": "the leaving gas", "is": "a molecule of H₂", "lengths_Å": {"H119–H128": 0.74}, "stiff_vibrations_per_cm": [4378], "bonded_neighbours_Å": {"H119": "H128 0.74", "H128": "H119 0.74"}, "bader_charges_e": {"H119": 0.03, "H128": -0.03}, "homo_lumo_gap_eV": {"r²SCAN+rVV10": 10.87, "HSE06-D3(BJ)": 11.47}}]}, "structures": {"about": "Positions in Å of the reacting groups and the atoms that hold them, with the vacuum along +z. The slab is periodic in its plane, so two bonded atoms may be printed a cell apart. The minima and saddles are r²SCAN+rVV10's.", "the path's start": "Hf91 2.15 9.04 14.47; O96 0.73 12.44 15.22; Hf98 2.72 13.00 14.73; Hf102 -0.47 14.30 14.93; Hf107 -0.67 10.81 15.12; O116 1.18 9.96 16.07; H119 1.10 9.56 16.93; O122 2.51 13.01 16.82; H125 3.24 12.77 17.40; Al127 0.77 12.42 17.22; H128 -0.61 11.26 17.02; C129 -0.21 14.17 17.56; H130 -1.28 14.07 17.73; H131 -0.01 15.17 17.15; H132 0.24 14.28 18.56; C133 1.25 11.53 18.93; H134 0.37 11.23 19.51; H135 1.86 10.62 18.80; H136 1.84 12.19 19.58", "saddle 1": "Hf91 2.15 9.03 14.46; O96 0.68 12.42 14.94; Hf98 2.66 12.97 14.74; Hf102 -0.45 14.27 14.83; Hf107 -0.72 10.89 15.12; O116 1.15 10.05 16.21; H119 0.78 9.29 16.70; O122 2.60 12.36 16.78; H125 3.52 12.28 17.08; Al127 1.30 11.41 17.64; H128 -1.04 10.73 16.97; C129 0.12 12.86 18.26; H130 -0.72 12.50 18.87; H131 -0.34 13.48 17.48; H132 0.72 13.55 18.88; C133 2.05 10.22 19.01; H134 1.31 9.53 19.42; H135 2.88 9.61 18.63; H136 2.44 10.78 19.87", "saddle 2": "Hf91 2.13 9.02 14.52; O96 0.67 12.43 14.88; Hf98 2.65 12.98 14.73; Hf102 -0.46 14.27 14.82; Hf107 -0.68 10.88 15.07; O116 1.39 10.02 16.27; H119 0.33 10.13 16.76; O122 2.56 12.58 16.84; H125 3.47 12.78 17.11; Al127 2.30 10.91 17.61; H128 -0.65 10.52 16.98; C129 1.11 11.03 19.16; H130 0.67 10.07 19.44; H131 0.28 11.73 19.00; H132 1.67 11.39 20.03; C133 4.16 10.38 18.04; H134 4.28 9.30 18.19; H135 5.00 10.69 17.39; H136 4.41 10.85 19.00", "the path's end": "Hf91 2.11 9.04 14.51; O96 0.66 12.44 14.84; Hf98 2.64 12.97 14.74; Hf102 -0.46 14.26 14.81; Hf107 -0.59 10.82 15.14; O116 1.15 10.00 16.03; H119 -4.15 10.98 18.04; O122 2.41 12.41 16.82; H125 3.29 12.44 17.23; Al127 1.42 10.99 17.47; H128 -4.00 11.71 18.13; C129 -0.48 11.47 17.92; H130 -0.53 11.04 18.93; H131 -1.39 11.05 17.46; H132 -0.70 12.54 18.03; C133 2.49 10.23 18.91; H134 2.02 9.33 19.33; H135 3.49 9.93 18.57; H136 2.64 10.93 19.75"}, "run_times": ["search for the step's paths with the learned potential PET-MAD and D3(BJ) (136 atoms): 5,855 s on 16 vCPUs (AMD EPYC).", "first guesses at the step's saddles with the learned potential PET-MAD and D3(BJ) (136 atoms): 625 s on 16 vCPUs (AMD EPYC).", "searches for saddles and their ends with a learned potential, and not DFT, 3 runs (136 atoms): 29 to 199 s each on one shared H100.", "turning groups about their bonds, with no energies: 2 s on 4 vCPUs (Intel Xeon).", "relaxations with a learned potential, and not DFT, 2 runs (134 to 136 atoms): 43 to 51 s each on one shared H100.", "checks of the proposed structures with the learned potential PET-MAD and D3(BJ), 2 runs (136 atoms): 41 to 487 s each on 8 vCPUs (AMD EPYC, Intel Xeon).", "r²SCAN+rVV10 relaxation in VASP, with the learned potential PET-MAD choosing the steps (126 atoms): 1,140 s on 16 vCPUs (Intel Xeon).", "r²SCAN+rVV10 single point in VASP, after a rough start in RPBE, 16 runs (126 to 136 atoms): 379 to 703 s each on 32 vCPUs (AMD EPYC, Intel Xeon).", "r²SCAN+rVV10 relaxation of a molecule in VASP, with the learned potential PET-MAD choosing the steps, 2 runs (2 to 10 atoms): 81 to 146 s each on 8 vCPUs (AMD EPYC, Intel Xeon).", "r²SCAN+rVV10 single point of a molecule in VASP, after a rough start in RPBE, 2 runs (2 to 10 atoms): 121 to 132 s each on 8 vCPUs (AMD EPYC).", "r²SCAN+rVV10 search for saddles and their ends in VASP, with the learned potential PET-MAD choosing the steps, 3 runs (136 atoms): 5,393 to 18,062 s each on 32 vCPUs (AMD EPYC, Intel Xeon).", "r²SCAN+rVV10 relaxation in VASP, with the learned potential PET-MAD choosing the steps, 10 runs (126 to 136 atoms): 674 to 1,638 s each on 32 vCPUs (AMD EPYC).", "search for the lowest product with the learned potential PET-MAD and D3(BJ) (136 atoms): 586 s on 16 vCPUs (AMD EPYC).", "rev-vdW-DF2 single point of a molecule in VASP, after a rough start in RPBE, 2 runs (2 to 10 atoms): 43 to 65 s each on 8 vCPUs (AMD EPYC).", "RPBE single point of a molecule in VASP, after a rough start in RPBE, 2 runs (2 to 10 atoms): 22 to 56 s each on 8 vCPUs (AMD EPYC).", "HSE06-D3(BJ) single point of a molecule in VASP, after a rough start in RPBE, 2 runs (2 to 10 atoms): 27 to 54 s each on 8 vCPUs (AMD EPYC).", "rev-vdW-DF2 single point in VASP, after a rough start in RPBE, 6 runs (126 to 136 atoms): 330 to 922 s each on 16 vCPUs (AMD EPYC).", "RPBE single point in VASP, after a rough start in RPBE, 6 runs (126 to 136 atoms): 277 to 790 s each on 16 vCPUs (AMD EPYC, Intel Xeon).", "HSE06-D3(BJ) single point in VASP, after a rough start in RPBE, 6 runs (126 to 136 atoms): 1,343 to 2,386 s each on 32 vCPUs (AMD EPYC, Intel Xeon).", "r²SCAN+rVV10 force constants by finite differences in VASP, 6 runs (126 to 136 atoms): 5,169 to 18,216 s each on 32 vCPUs (AMD EPYC, Intel Xeon).", "r²SCAN+rVV10 force constants by finite differences in VASP, 2 runs (2 to 10 atoms): 353 to 2,002 s each on 8 vCPUs (AMD EPYC)."]}